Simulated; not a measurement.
{"material": "amorphous Al₅₀Hf₃₃Y₁₇ oxide", "nominal_atomic_percent": {"Al": 18.76, "Hf": 12.38, "O": 62.48, "Y": 6.38}, "how_its_cells_were_made": "The learned potential PET-MAD-S 1.6 cooled 6 melts of about 97 atoms (starting temperature 4000 to 4300 K) at 87 to 94 K/ps, with its pressure corrected to DFT's, to 45% of their starting temperature, and then to 300 K in a few ps. VASP, in r²SCAN+rVV10 without spin, then relaxed each glass's atoms and volume at 0 K. Springs kept the hot anions from pairing. So fast a quench leaves more disorder than a real glass has, and the composition may really crystallise or unmix.", "cell": "Number 6 of 6. One cell's values scatter about the glass's.", "atoms_in_the_cell": {"Al": 18, "Hf": 12, "O": 60, "Y": 6}, "structure": {"method": "A learned potential's quench, last relaxed in r²SCAN+rVV10 by our DFT code.", "cubic_cell_side_angstrom": 10.555, "positions_angstrom": {"Al": [[4.03, 8.9, 0.94], [9.16, 2.86, 3.07], [8.59, 6.99, 1.33], [0.9, 6.06, 0.42], [3.81, 5.94, 1.61], [10.43, 9.92, 8.05], [9.76, 7.95, 9.6], [8.8, 4.09, 0.51], [5.65, 3.16, 7.2], [2.19, 0.39, 10.48], [9.29, 5.97, 4.01], [0.48, 4.24, 9.03], [4.3, 7.31, 8.86], [6.31, 0.69, 1.38], [6.81, 1.42, 4.35], [4.25, 10.09, 8.38], [4.6, 3.23, 1.88], [6.47, 2.28, 9.74]], "Hf": [[2.7, 9.05, 6.11], [6.67, 9.36, 6.02], [7.61, 6.26, 7.66], [3.25, 5.18, 6.05], [6.28, 4.56, 4.27], [0.56, 6.39, 7.18], [8.5, 9.37, 2.93], [10.07, 0.76, 5.53], [4.81, 9.11, 3.65], [8.59, 2.91, 7.68], [3.65, 4.5, 9.41], [0.48, 3.8, 5.21]], "O": [[2.14, 7.02, 6.05], [3.72, 5.84, 7.92], [8.07, 5.36, 1.38], [3.47, 0.32, 6.85], [4.19, 7.64, 2.21], [7.52, 2.95, 3.66], [0.86, 9.98, 6.51], [9.42, 0.74, 7.44], [4.76, 8.84, 9.92], [5.35, 0.39, 4.48], [1.33, 1.48, 1.02], [3.82, 3.28, 6.87], [7.39, 0.58, 2.74], [3.48, 2.32, 2.87], [0.04, 1.95, 3.65], [1.32, 4.46, 7.0], [5.76, 2.74, 5.33], [5.93, 9.91, 7.8], [1.99, 5.82, 1.75], [7.89, 0.38, 5.34], [6.79, 1.94, 7.9], [5.24, 3.42, 9.07], [5.78, 2.33, 0.99], [7.0, 4.38, 7.11], [7.09, 0.61, 10.35], [9.33, 2.83, 5.81], [6.77, 8.73, 3.99], [7.72, 5.73, 4.66], [9.52, 5.08, 7.99], [3.31, 8.58, 8.01], [5.02, 10.11, 1.78], [10.08, 9.83, 4.15], [8.31, 7.02, 9.43], [0.95, 0.2, 9.22], [10.54, 4.51, 0.27], [7.65, 8.47, 1.18], [9.82, 10.16, 1.57], [9.22, 7.36, 2.98], [3.55, 0.77, 9.45], [1.26, 5.93, 9.23], [10.31, 2.66, 8.75], [2.82, 9.85, 4.16], [7.92, 8.0, 6.7], [5.99, 7.05, 8.4], [10.04, 4.42, 3.38], [4.01, 6.34, 10.4], [10.3, 5.87, 5.44], [4.71, 8.58, 5.6], [5.08, 4.82, 2.59], [10.27, 7.32, 0.57], [1.34, 1.95, 5.79], [9.18, 9.59, 9.39], [9.15, 2.61, 1.39], [7.95, 3.3, 9.74], [2.06, 3.39, 9.32], [2.29, 4.2, 4.43], [3.48, 4.07, 0.87], [2.4, 9.55, 0.96], [4.96, 5.55, 5.31], [0.14, 8.1, 8.12]], "Y": [[3.64, 1.74, 5.01], [7.0, 8.94, 9.57], [1.1, 10.46, 2.67], [1.99, 1.78, 7.88], [1.6, 3.47, 2.08], [9.63, 1.0, 10.48]]}}, "density": {"method": "The volume that VASP's r²SCAN+rVV10 gave after the learned potential's quench.", "known_error": "It was 4% from the measured density (root mean square) in 45 oxide glasses and dense films.", "g_per_cm3": 5.82}, "thermal_conductivity": {"method": "Calculated by the harmonic theory of Allen and Feldman, in r²SCAN+rVV10 without spin, by our plane-wave PAW DFT code. That relaxed the cell's atoms again at its volume, to 0.003 eV/Å, and found its force constants by perturbation theory, at 500 eV and Γ. They were interpolated to 4×4×4 wavevectors, with the long-ranged forces of the Born charges. A mode's diffusivity sums its couplings to the others by the heat flux, and we gave that sum's delta function a Gaussian's standard deviation of 1.3 meV, which is four spacings of the lower half of the modes. The modes have Bose–Einstein statistics, and the structure is frozen at every temperature. Anharmonicity, the long free paths of sound waves, any electrons' heat and a film's interfaces are left out.", "known_error": "It usually reads low, and it failed its check on films. For about 55 bulk oxide glasses at room temperature, it gave a median 0.8 of the measured value, and 0.65 to 1.1 for eight in ten. About a quarter of those were measured as diffusivities, which we multiplied by our own heat capacities. For 19 oxide and nitride films the median was 0.8 too, but that range was 0.5 to 1.6, and it predicted the changes between one laboratory's films no better than assuming none. In–Zn and In–Ga–Zn oxides read 0.45 to 0.75, and no oxide of Hf or Zr could be checked. Other temperatures are nearly unchecked, and the cold values can be much lower still, as Si₃N₄'s was at 100 K.", "at_300_k_w_per_m_k": 0.818, "along_x_y_and_z_at_300_k_w_per_m_k": [0.819, 0.769, 0.865], "by_temperature_w_per_m_k": {"100 K": 0.358, "150 K": 0.522, "200 K": 0.65, "250 K": 0.747, "300 K": 0.818, "400 K": 0.91, "500 K": 0.963, "600 K": 0.995}}, "dielectric_response": {"method": "Perturbation theory in r²SCAN+rVV10 by our DFT code, on a shifted 2×2×2 mesh, with the ions' part from the harmonic modes at Γ. One soft mode can dominate that part in a cell.", "known_error": "These weren't themselves checked against measurements. In 356 oxide cells both constants were a median 2% above those of a method in VASP, whose static constant erred by about 25% against measured oxides. That one was 1.6 to 1.8 times too high for five of nine films with much La or Zr, and only 0.4 to 0.6 of the four highest measured constants, those of Nb₂O₅, SrTa₂O₆, LaLuO₃ and a bismuth borate.", "electronic_dielectric_constant": 3.47, "static_dielectric_constant": 13.2, "mean_born_charges_e": {"Al": 2.83, "Hf": 4.63, "O": -2.15, "Y": 3.74}}, "run_times": ["r²SCAN+rVV10 relaxation, perturbation theory with a field and Allen–Feldman sums in our DFT code (96 atoms): 514 s on 16 vCPUs (AMD EPYC)."]}